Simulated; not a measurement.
{"title": "AlCl₃(g) → AlCl₂* + Cl*, at an adatom and the nearest rest atom (bare In and bare In) on InN(0001)-2×2 with In adatoms", "sort": "dissociative adsorption", "process": "epitaxy on InN from the vapour, or its doping, pretreatment or contamination", "equation": "AlCl₃(g) → AlCl₂* + Cl*", "surface": "InN(0001)-2×2 with In adatoms: the face that ends in In, with one adatom over a second-layer atom (the T4 site) and one rest atom in each 2×2 unit. It is clean. The site is an adatom and the nearest rest atom (In and In), which are bare. In the equation, * marks a group on the surface.", "molecules": ["aluminium trichloride"], "series": [{"series": "dissociative adsorption, as the crystal changes (reaction: AlCl₃(g) → AlCl₂* + Cl*; face: (0001)-2×2 with metal adatoms; cover of the other sites: none; site: an adatom and the nearest rest atom)", "what_changes": "the crystal", "here": "InN, at an adatom and the nearest rest atom (bare In and bare In)"}, {"series": "dissociative adsorption, as the reaction changes (crystal: InN; face: (0001)-2×2 with metal adatoms; cover of the other sites: none; at an adatom and the nearest rest atom (bare In and bare In))", "what_changes": "the reaction", "here": "AlCl₃(g) → AlCl₂* + Cl*"}, {"series": "dissociative adsorption, as the face changes (reaction: AlCl₃(g) → AlCl₂* + Cl*; crystal: InN; cover of the other sites: none)", "what_changes": "the face", "here": "(0001)-2×2 with metal adatoms, at an adatom and the nearest rest atom (bare In and bare In)"}], "method": {"slab": "The slab has 8 atomic layers, and was built at the bulk's r²SCAN+rVV10 lattice constants. Its lowest two layers are held, as is the underside's ending of H on three dangling bonds in four and BF₃ on the fourth. The top's reconstruction and cover were chosen, and weren't tested against others. For this record DFT relaxed all but the 45 held atoms of the slab's 120 (In₅₁B₃N₄₈H₉F₉), in a periodic cell of 12.25 by 12.25 Å at 120° (1.30 nm²) that is 27.5 Å high.", "dft": "Plane-wave PAW DFT in our DFT code, with a cutoff of 570 eV (around which the plane waves fade out), a 2×2 mesh of k-points shifted from Γ by 0.5 and 0.5 of a step, Gaussian smearing of 0.02 eV and a dipole correction. Each gas is one molecule in a box, at the same cutoff. Structures were converged on r²SCAN+rVV10's own forces, to 0.03 eV/Å unless a doubt says otherwise, by our optimiser, in which a learned potential only chooses the next point. Each energy is then a single point with a search for lower electronic states, magnetic ones included. The values in HSE06-D3(BJ), rev-vdW-DF2 and RPBE are such single points on r²SCAN+rVV10's structures, and not those methods' own minima or saddles. RPBE has no dispersion term, so can put a state that dispersion binds, as it does a large adsorbed molecule, far too high.", "search": "Paths were searched with the potential PET-MAD (PET-MAD-S 1.6, learned from r²SCAN without spin), with D3(BJ) added. From 2 choices of reacting atoms it relaxed 106 poses with the bonds half made, tried to climb from 13 of them to saddles, and drove the bonds from 10 other starts, and found 14 paths, repeats included. The choices were of these sorts: AlCl₂ goes to the In adatom and Cl to the In rest atom; AlCl₂ goes to the In rest atom and Cl to the In adatom. 4 of the lowest paths were then tried in DFT. The record gives one that runs downhill from the gas if there is one, and otherwise the lowest, preferring those without side reactions. Each saddle has a negative curvature in DFT, and was followed down on both sides. A lower path, or another reaction altogether, may exist. Any barrier between the gas and the path's start wasn't searched for in DFT.", "zero_point_terms": "They are harmonic, from the vibrations of 12 atoms at and around the reacting bonds, with all the others held. Each is for r²SCAN+rVV10's own states, and needn't suit a method whose value is between others.", "warnings": "The optimiser's points go through the program's interface for dynamics, which can warn of a trajectory's energy whenever the search jumps to an unrelated structure. A real change of electronic state at a given structure shows against its single point, and is then listed as a doubt."}, "known_errors": ["This sort of step missed our check against measurements. Against 3 measured activation energies of hydrides' and HCl's sticking on Si(001) and Ge(001), with zero-point terms added and the lowest of our mechanisms for each, r²SCAN+rVV10 was off by 0.33 eV on average (98% of their mean size), and too low in each. On the same structures the error was 0.26 eV (77%) in HSE06-D3(BJ), 0.21 eV (62%) in rev-vdW-DF2, 0.19 eV (57%) in RPBE. An apparent activation energy of sticking is only a rough measure of the saddle's energy from the gas.", "In 94 random steps of this kind, a second search with two to four times the tries found a path more than 0.1 eV lower, or one with no barrier, in 6, where barriers averaged 1.0 eV. Six slower ones hadn't ended, and neither search can find a mechanism that wasn't among its routes.", "On our structures, mostly of non-metals, VASP's single points repeated 133 of r²SCAN+rVV10's barriers to 0.008 eV on average (1% of their mean size), and 159 reaction energies to 0.012 eV (1%). A finer k-mesh moved such values by under 0.01 eV on average (under 1%), and by 0.17 eV at most.", "Energies are electronic ones, extrapolated to no smearing, with no zero-point, thermal or entropy terms and no spin–orbit coupling. They hold for this slab and coverage, and the slab's size wasn't varied for this case."], "doubts": ["Some of these results are doubtful; see the notes after them."], "reacting_bonds": {"site_and_mechanism": "AlCl₂ goes to the In adatom and Cl to the In rest atom", "bonds_to_form": ["Al121–In119", "Cl122–In3"], "bonds_to_break": ["Al121–Cl122"]}, "outcome": "One saddle was found on the path.", "values": [{"quantity": "barrier", "definition": "The energy of the saddle less that of the path's start.", "eV": {"r²SCAN+rVV10": 0.6, "HSE06-D3(BJ)": 0.56, "rev-vdW-DF2": 0.55, "RPBE": 0.51}, "agreement": "The slab's 3 methods with dispersion span 0.05 eV, or 8% of r²SCAN+rVV10's value.", "zero_point_term_to_add_eV": {"r²SCAN+rVV10": -0.02}}, {"quantity": "saddle's energy from the gas", "definition": "The energy of the saddle less that of the reactants apart. It's negative where the saddle lies below the gas's level.", "eV": {"r²SCAN+rVV10": -2.04, "HSE06-D3(BJ)": -2.37, "rev-vdW-DF2": -1.7, "RPBE": -0.82}, "agreement": "The slab's 3 methods with dispersion agree on the sign, and span 0.67 eV, or 33% of r²SCAN+rVV10's value. RPBE, without dispersion, has the same sign as r²SCAN+rVV10.", "zero_point_term_to_add_eV": {"r²SCAN+rVV10": 0.0}}, {"quantity": "reverse barrier", "definition": "The energy of the saddle less that of the path's end.", "eV": {"r²SCAN+rVV10": 0.09, "HSE06-D3(BJ)": 0.11, "rev-vdW-DF2": 0.07, "RPBE": 0.11}, "agreement": "The slab's 3 methods with dispersion span 0.04 eV.", "zero_point_term_to_add_eV": {"r²SCAN+rVV10": 0.0}}, {"quantity": "adsorption energy, with the surface already a radical", "definition": "The energy of the path's start less that of the reactants apart. In that state the surface already has unpaired spins, so the gas isn't merely adsorbed. Only places near the reacting sites were searched.", "eV": {"r²SCAN+rVV10": -2.63, "HSE06-D3(BJ)": -2.93, "rev-vdW-DF2": -2.25, "RPBE": -1.33}, "agreement": "The slab's 3 methods with dispersion agree on the sign, and span 0.68 eV, or 26% of r²SCAN+rVV10's value. RPBE, without dispersion, has the same sign as r²SCAN+rVV10.", "zero_point_term_to_add_eV": {"r²SCAN+rVV10": 0.02}}, {"quantity": "reaction energy", "definition": "The energy of the path's end less that of the reactants apart. It's negative where the step releases energy. The product is the minimum in which this path ends, and may not be the lowest.", "eV": {"r²SCAN+rVV10": -2.13, "HSE06-D3(BJ)": -2.48, "rev-vdW-DF2": -1.77, "RPBE": -0.93}, "agreement": "The slab's 3 methods with dispersion agree on the sign, and span 0.71 eV, or 33% of r²SCAN+rVV10's value. RPBE, without dispersion, has the same sign as r²SCAN+rVV10.", "zero_point_term_to_add_eV": {"r²SCAN+rVV10": 0.0}}], "rate_constants": {"about": "log₁₀ of rates in s⁻¹ over one saddle at one site, by harmonic transition-state theory. Each takes its method's energies, and r²SCAN+rVV10's quantum vibrations of the atoms that the zero-point terms cover, with those under 50 cm⁻¹ raised to that. The spread is that of the methods with dispersion. It isn't the whole error, since tunnelling, other paths, anharmonic motion and the other atoms' entropy are left out. None is given where a barrier is too low for the theory, or from a molecule that the method binds by under 3kT. They haven't been checked against measurements, and aren't rates of growth or etching.", "tables": [{"of": "From the path's start over the saddle. The molecule can desorb instead, so this doesn't rank gases by how readily they react.", "rates": [{"celsius": 400, "log10_per_second": {"r²SCAN+rVV10": 8.6, "HSE06-D3(BJ)": 8.9, "rev-vdW-DF2": 9.0, "RPBE": 9.2}, "spread_in_decades": 0.4}, {"celsius": 550, "log10_per_second": {"r²SCAN+rVV10": 9.4, "HSE06-D3(BJ)": 9.6, "rev-vdW-DF2": 9.7, "RPBE": 9.9}, "spread_in_decades": 0.3}, {"celsius": 700, "log10_per_second": {"r²SCAN+rVV10": 10.0, "HSE06-D3(BJ)": 10.2, "rev-vdW-DF2": 10.2, "RPBE": 10.4}, "spread_in_decades": 0.2}]}, {"of": "Backwards from the path's end over the saddle.", "rates": [{"celsius": 400, "log10_per_second": {"r²SCAN+rVV10": 11.6, "HSE06-D3(BJ)": 11.5, "rev-vdW-DF2": 11.8, "RPBE": 11.6}, "spread_in_decades": 0.3}, {"celsius": 550, "log10_per_second": {"r²SCAN+rVV10": 11.8, "HSE06-D3(BJ)": 11.7, "rev-vdW-DF2": 11.9, "RPBE": 11.7}, "spread_in_decades": 0.2}, {"celsius": 700, "log10_per_second": {"r²SCAN+rVV10": 11.9, "HSE06-D3(BJ)": 11.8, "rev-vdW-DF2": 12.0, "RPBE": 11.8}, "spread_in_decades": 0.2}]}]}, "notes": ["The first path began above the adsorbed complex, and had its top at -1.38 eV from the reactants apart in r²SCAN+rVV10. So the potential also drove the step's bonds from that complex, and DFT tried the lowest of those paths. This record gives the second path. The first's last energy is -1.49 eV.", "HSE06-D3(BJ)'s values are less sure, since the program warned of the surface before the step (gap may close).", "In HSE06-D3(BJ) the total moment of 3 of the states doesn't fit the number of electrons, since levels are partly filled over the k-points. A state with a gap may lie lower in that method."], "states": {"about": "All of these are r²SCAN+rVV10's, unless a key names another method. An atom's number is its place in the cell, and a bonded neighbour is any atom within about 1.3 times the sum of the covalent radii, which at a saddle can be a mere contact. Energies count from the surface before the step, with any arriving gas far away. An imaginary wavenumber is from DFT's curvature along a direction that the optimiser's model gave, so its size is a lower limit. Atoms' moments are Hirshfeld's. A slab's gap and edges are those of the whole thin slab at its k-points, surface states and underside included, so they aren't the material's own. Those points omit Γ, so they can overstate even the slab's gap, and serve only to compare states. Where a molecule has no bound empty level, its LUMO is a state of its box. The dipole is the whole cell's, and is positive where its positive end is on top.", "in_order": [{"state": "the surface before the step", "is": "a minimum", "bonded_neighbours_Å": {"In3": "N15 2.09, N13 2.11, N17 2.12", "In119": "In8 2.84, In4 2.92, In5 3.02, In120 3.31"}, "bader_charges_e": {"In3": 1.42, "In119": 0.07}, "gap_eV": {"r²SCAN+rVV10": 0.28, "HSE06-D3(BJ)": 0.36}, "band_edges_from_the_vacuum_eV": {"r²SCAN+rVV10": {"highest_filled": -4.03, "lowest_empty": -3.75}, "HSE06-D3(BJ)": {"highest_filled": -3.9, "lowest_empty": -3.54}}, "dipole_e_Å": 1.73}, {"state": "the arriving gas", "is": "a molecule of AlCl₃", "lengths_Å": {"Al121–Cl122": 2.07}, "bonded_neighbours_Å": {"Al121": "Cl123 2.07, Cl124 2.07, Cl122 2.07", "Cl122": "Al121 2.07"}, "bader_charges_e": {"Al121": 2.44, "Cl122": -0.81}, "homo_lumo_gap_eV": {"r²SCAN+rVV10": 6.51, "HSE06-D3(BJ)": 7.14}}, {"state": "the path's start", "is": "a minimum", "energy_eV": -2.63, "lengths_Å": {"Al121–In119": 4.94, "Cl122–In3": 2.63, "Al121–Cl122": 2.27}, "bonded_neighbours_Å": {"In3": "N15 2.13, N17 2.13, N13 2.13, Cl122 2.63", "In119": "In8 2.96, In5 2.97, In4 3.02, In120 3.28", "Al121": "Cl124 2.11, Cl122 2.27, Cl123 2.29, In6 2.67", "Cl122": "Al121 2.27, In3 2.63"}, "bader_charges_e": {"In3": 1.54, "In119": 0.1, "Al121": 2.03, "Cl122": -0.8, "sum over the atoms from the gas": -0.4}, "moments_muB": {"cell": 1.0, "In119": 0.18, "In8": 0.17, "In4": 0.15}, "gap_eV": {"r²SCAN+rVV10": 0.0, "HSE06-D3(BJ)": 0.0}, "dipole_e_Å": 1.35, "other_bonds_since_the_reactants": "In1–Cl123 and In6–Al121 formed"}, {"state": "the saddle", "is": "a saddle", "energy_eV": -2.04, "lengths_Å": {"Al121–In119": 3.53, "Cl122–In3": 2.44, "Al121–Cl122": 3.35}, "angles_deg": {"Cl122–Al121–In119": 166, "Al121–Cl122–In3": 102}, "imaginary_wavenumber_per_cm": 91, "bonded_neighbours_Å": {"In3": "N15 2.15, N13 2.15, N17 2.16, Cl122 2.44", "In119": "In8 2.86, In4 2.93, In5 3.04, In120 3.33", "Al121": "Cl124 2.11, Cl123 2.27, In6 2.66", "Cl122": "In3 2.44"}, "bader_charges_e": {"In3": 1.57, "In119": 0.06, "Al121": 1.56, "Cl122": -0.69, "sum over the atoms from the gas": -0.77}, "moments_muB": {"cell": 1.0, "In9": 0.2, "In120": 0.2, "In7": 0.17}, "gap_eV": {"r²SCAN+rVV10": 0.0, "HSE06-D3(BJ)": 0.0}, "dipole_e_Å": 1.34, "other_bonds_since_the_reactants": "In1–Cl123 and In6–Al121 formed"}, {"state": "the path's end", "is": "a minimum", "energy_eV": -2.13, "lengths_Å": {"Al121–In119": 3.08, "Cl122–In3": 2.42, "Al121–Cl122": 4.46}, "bonded_neighbours_Å": {"In3": "N13 2.15, N15 2.15, N17 2.17, Cl122 2.42", "In119": "In8 2.84, In5 3.03, In4 3.05, In120 3.31, Al121 3.08", "Al121": "Cl124 2.14, Cl123 2.31, In6 2.69, In4 2.95, In119 3.08", "Cl122": "In3 2.42"}, "bader_charges_e": {"In3": 1.57, "In119": 0.11, "Al121": 1.52, "Cl122": -0.69, "sum over the atoms from the gas": -0.8}, "moments_muB": {"cell": 1.0, "In9": 0.26, "In120": 0.23, "In7": 0.15}, "gap_eV": {"r²SCAN+rVV10": 0.0, "HSE06-D3(BJ)": 0.0}, "dipole_e_Å": 1.31, "other_bonds_since_the_reactants": "In1–Cl123, In4–Al121 and In6–Al121 formed"}]}, "structures": {"about": "Positions in Å of the reacting groups and the atoms that hold them, with the vacuum along +z. The slab is periodic in its plane, so two bonded atoms may be printed a cell apart. The minima and saddles are r²SCAN+rVV10's.", "the path's start": "In1 4.12 0.04 17.11; In3 1.03 1.78 17.13; In4 7.17 1.82 17.32; In5 -2.00 3.51 17.18; In6 4.08 3.53 17.50; In8 7.12 5.37 17.27; N13 2.06 -0.01 16.59; N15 -1.02 1.72 16.56; N17 2.06 3.56 16.58; In119 8.29 3.70 19.40; In120 -1.10 5.30 19.40; Al121 3.53 2.43 19.86; Cl122 1.33 1.89 19.74; Cl123 4.36 0.30 19.70; Cl124 3.94 3.08 21.82", "the saddle": "In1 4.10 0.03 17.09; In3 1.04 1.78 17.27; In4 7.14 1.80 17.36; In5 -2.08 3.45 17.23; In6 4.13 3.54 17.40; In8 7.12 5.40 17.30; N13 2.04 0.00 16.60; N15 -0.99 1.72 16.59; N17 2.09 3.55 16.61; In119 8.06 3.70 19.40; In120 -1.23 5.22 19.47; Al121 4.75 2.51 19.77; Cl122 1.44 2.01 19.67; Cl123 4.64 0.25 19.67; Cl124 4.99 3.02 21.80", "the path's end": "In1 4.10 0.04 17.11; In3 1.02 1.78 17.27; In4 7.14 1.81 17.36; In5 -2.08 3.44 17.20; In6 4.14 3.53 17.48; In8 7.09 5.39 17.26; N13 2.04 0.00 16.63; N15 -1.01 1.72 16.56; N17 2.11 3.54 16.63; In119 8.14 3.84 19.41; In120 -1.07 5.14 19.50; Al121 5.38 2.49 19.63; Cl122 0.93 2.17 19.66; Cl123 4.64 0.31 19.67; Cl124 5.73 2.96 21.68"}, "notes_on_the_results": {"doubts": ["As relaxed, the surface differs from the surface as it was built and described: it has gained 2 In–In bonds and has lost 2 In–In bonds.", "At the path's end AlCl₂ is bonded mainly to a second rest atom (In6, at 2.69 Å), and is 3.08 Å from the adatom.", "The search met a form of the surface 0.36 eV below the one that it began from, and energies count from the lower. A state that doesn't share that form may be too high by about as much.", "In the path's start the surface's own atoms have moments of 1.0 μB in all, where they had almost none. So an electron has already passed, or a bond has opened, and any value that counts from that state isn't from the unreacted gas.", "Another proposed path, which might be lower, came to nothing in DFT. A fragment took another site first.", "In the path's start, the saddle and the path's end the total moment doesn't fit the number of electrons, since levels are partly filled. That is no true spin state of one reacting site.", "The program warned of the electronic state or energy of the path's start (unconfirmed state).", "The program warned of the electronic state or energy of the saddle (unconfirmed state).", "The program warned of the electronic state or energy of the path's end (unconfirmed state)."]}, "run_times": ["relaxations with the learned potential PET-MAD and D3(BJ) (120 atoms): 31 s on 8 vCPUs (AMD EPYC).", "search for the step's paths with the learned potential PET-MAD and D3(BJ) (124 atoms): 3,203 s on 16 vCPUs (AMD EPYC).", "r²SCAN+rVV10 relaxation in our DFT code, with the learned potential PET-MAD choosing the steps, 6 runs (120 to 124 atoms): 95 to 742 s each on 16 vCPUs (AMD EPYC, Intel Xeon).", "r²SCAN+rVV10 single point in our DFT code, with a search for lower electronic states, 15 runs (120 to 124 atoms): 246 to 1,727 s each on 16 vCPUs (AMD EPYC, AMD EPYC 9755, Intel Xeon).", "r²SCAN+rVV10 relaxation of a molecule in our DFT code, with the learned potential PET-MAD choosing the steps (4 atoms): 28 s on 8 vCPUs (Intel Xeon).", "r²SCAN+rVV10 single point of a molecule in our DFT code, with a search for lower electronic states (4 atoms): 38 s on 8 vCPUs (Intel Xeon).", "r²SCAN+rVV10 search for saddles and their ends in our DFT code, with the learned potential PET-MAD choosing the steps, 3 runs (124 atoms): 734 to 17,317 s each on 16 vCPUs (AMD EPYC).", "rev-vdW-DF2 single point of a molecule in our DFT code, with a search for lower electronic states (4 atoms): 29 s on 8 vCPUs (AMD EPYC 9755).", "RPBE single point of a molecule in our DFT code, with a search for lower electronic states (4 atoms): 13 s on 8 vCPUs (AMD EPYC 9755).", "HSE06-D3(BJ) single point of a molecule in our DFT code, with a search for lower electronic states (4 atoms): 20 s on 8 vCPUs (AMD EPYC 9755).", "rev-vdW-DF2 single point in our DFT code, with a search for lower electronic states, 2 runs (120 atoms): 176 to 352 s each on 16 vCPUs (AMD EPYC, AMD EPYC 9755).", "RPBE single point in our DFT code, with a search for lower electronic states, 2 runs (120 atoms): 281 to 594 s each on 16 vCPUs (Intel Xeon).", "HSE06-D3(BJ) single point in our DFT code, with a search for lower electronic states, 2 runs (120 atoms): 36 s each on one H100.", "rev-vdW-DF2 single points on 3 structures in our DFT code, with a search for lower electronic states, 2 runs (124 atoms): 1,808 to 2,472 s each on 16 vCPUs (AMD EPYC, Intel Xeon).", "RPBE single points on 3 structures in our DFT code, with a search for lower electronic states, 2 runs (124 atoms): 868 to 3,330 s each on 16 vCPUs (AMD EPYC, AMD EPYC 9755).", "HSE06-D3(BJ) single points on 3 structures in our DFT code, with a search for lower electronic states, 2 runs (124 atoms): 112 to 118 s each on one H100.", "r²SCAN+rVV10 force constants by finite differences in our DFT code, 8 runs (120 to 124 atoms): 1,236 to 5,477 s each on 16 vCPUs (AMD EPYC, AMD EPYC 9755, Intel Xeon).", "r²SCAN+rVV10 force constants by finite differences in our DFT code (4 atoms): 107 s on 8 vCPUs (Intel Xeon).", "search for paths from the adsorbed complex with the learned potential PET-MAD and D3(BJ) (124 atoms): 2,315 s on 8 vCPUs (Intel Xeon).", "r²SCAN+rVV10 search for a saddle in our DFT code, with the learned potential PET-MAD choosing the steps (124 atoms): 267 s on 16 vCPUs (Intel Xeon)."]}